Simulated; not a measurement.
{"formula": "NaLiNbBr6", "space_group": "P-31c", "property": "relaxed structure and formation energy", "method": {"name": "r²SCAN+rVV10", "program": "dft"}, "notes": ["A learned potential took the relaxation's first steps, and DFT finished it. No distortion of lower symmetry was looked for, except any that an order of spins or orbitals brings, so the crystal may be unstable against one.", "The hull is built from a list of measured and predicted phases of these elements, in the same method. Most of those were relaxed by a learned potential and then loosely by DFT, which in a few left the potential's cell as it was.", "In our tests the cohesive energies of 22 transition metals missed by 0.4 eV per atom on average, and a compound carries its elements' errors in proportion.", "The formation energy is relative to bcc Na, bcc Li, bcc Nb and solid Br₂.", "Our list of phases has no other structure of this formula, so none was compared.", "Without a U, the gap in r²SCAN+rVV10 of a compound with moments on an open d shell can be several times too narrow.", "r²SCAN+rVV10 can choose the wrong magnetic order, or give one to a crystal that really has none."], "caution": "Some of these results are doubtful; see the notes after them.", "values": {"formation_energy_eV_per_atom": -1.338, "energy_above_hull_meV_per_atom": 35, "cohesive_energy_eV_per_atom": 3.38, "band_gap_eV": 0.23, "gap_is_direct": true, "least_direct_gap_eV": 0.23, "density_g_per_cm3": 4.03, "volume_Å3_per_atom": 27.56, "magnetic_order": "ferromagnetic", "kind_of_order_is_decided_in_this_method": false, "net_moment_μB_per_formula_unit": 1.0, "dimensions_of_bonding": 3, "is_polar": false, "nearest_neighbours_Å": {"Nb–Br": 2.58, "Li–Br": 2.69, "Na–Br": 2.92}, "neighbours": {"Na": "6 Br at 2.92 Å [NaBr₆ octahedron]", "Li": "6 Br at 2.69 Å [LiBr₆ octahedron, angles 83 to 93°]", "Nb": "6 Br at 2.58 Å [NbBr₆ octahedron, angles 87 to 93°]", "Br": "1 Nb at 2.58 Å, 1 Li at 2.69 Å and 1 Na at 2.92 Å"}, "shortest_distances_of_other_pairs_Å": {"Li–Nb": 3.89}, "lowest_mixture_of_other_formulas": [{"formula": "NbBr4", "space_group": "C2/m", "share_of_atoms": 0.556, "formation_energy_eV_per_atom": -1.057, "structure_is_from": "the Materials Project"}, {"formula": "LiBr", "space_group": "Fm-3m", "share_of_atoms": 0.222, "formation_energy_eV_per_atom": -1.736, "structure_is_from": "the Materials Project"}, {"formula": "NaBr", "space_group": "Fm-3m", "share_of_atoms": 0.222, "formation_energy_eV_per_atom": -1.8, "structure_is_from": "the Materials Project"}], "energy_above_that_mixture_meV_per_atom": 35}, "structure": {"cell": {"a": 6.74, "c": 12.61}, "sites": [["Na", "2b", 0, 0, 0], ["Li", "2c", "1/3", "2/3", 0.25], ["Nb", "2d", "2/3", "1/3", 0.25], ["Br", "12i", 0.0128, 0.363, 0.6316]], "relaxed_in": "r²SCAN+rVV10", "before_relaxation": {"source": "a calculated one from the Alexandria database", "space_group": "P-31c", "cell": {"a": 6.883, "c": 13.084}, "sites": [["Na", "2b", 0, 0, 0], ["Li", "2c", "1/3", "2/3", 0.25], ["Nb", "2d", "2/3", "1/3", 0.25], ["Br", "12i", 0.0158, 0.3673, 0.6355]]}}, "notes_on_the_results": {"notes": ["Through its 6 Br, Na shares corners with 6 Li and 6 Nb. Through its 6 Br, Li shares edges with 3 Nb, and corners with 6 Na. Through its 6 Br, Nb shares edges with 3 Li, and corners with 6 Na.", "The magnetic order is undecided, since the lowest states are too close to rank with confidence.", "A distortion to a lower symmetry strains the crystal by up to 0.5% and shifts atoms by up to 0.02 Å, which is averaged out in the structure that is given. Before that averaging, Nb has 6 Br (2 at 2.57, 2 at 2.58 and 2 at 2.60 Å).", "The band gap is direct, at M. Both edges of the gap belong to the majority spin."], "on_the_method": {"known_error": "On compounds with a large volume per atom in our tests, it missed measured formation enthalpies by 0.06 eV per atom and volumes by 1.7% on average. Its competing phases and elements may have used any of our builds. Put on one zero, their energies agreed within 0.13 meV per atom in nine of ten, but about one magnetic run in fifty ended in another state."}}, "run_times": {"relaxation_and_ground_state": ["The learned potential PET-MAD, first guess at the structure, which DFT may not use (18 atoms): 15 s on 4 vCPUs (AMD EPYC).", "r²SCAN+rVV10 single point, 2 runs (18 atoms, 32 k-points, spin-polarised): 40 s (light settings) and 1.9 min on 4 vCPUs (Intel Xeon).", "r²SCAN+rVV10 single point, 6 runs (spin-polarised): from 15 s (18 atoms, 48 k-points, light settings) to 79 s (18 atoms, 256 k-points) on 16 vCPUs (Intel Xeon), summing to 3.9 min.", "r²SCAN+rVV10 relaxation (18 atoms, 75 k-points, spin-polarised, 5 steps): 2.2 min on 16 vCPUs (Intel Xeon).", "r²SCAN+rVV10 single point (18 atoms, 48 k-points, light settings): 11 s on 4 vCPUs (Intel Xeon).", "r²SCAN+rVV10 single point, 15 runs (spin-polarised): from 11 s (18 atoms, 32 k-points, light settings) to 92 s (36 atoms, 48 k-points, light settings) on 16 vCPUs (Intel Xeon), summing to 9.4 min.", "r²SCAN+rVV10 relaxation, 3 runs (spin-polarised): from 25 s (18 atoms, 42 k-points, 7 steps) to 63 s (36 atoms, 24 k-points, 4 steps) on 16 vCPUs (Intel Xeon), summing to 1.9 min.", "r²SCAN+rVV10 single point with band energies, 2 runs (18 atoms, 96 k-points, spin-polarised): 28 s (bands at 10 k-points) and 37 s (bands at 78 k-points) on 16 vCPUs (Intel Xeon).", "Together these used 5.1 vCPU-hours."]}}